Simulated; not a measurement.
{"formula": "BaPd(IO3)4", "space_group": "P1", "property": "Seebeck coefficient against doping and temperature", "of": {"carriers": "electrons"}, "method": {"name": "Boltzmann equation at a constant relaxation time, on HSE06's bands with spin–orbit coupling, as our own script fitted them to its levels and r²SCAN's", "program": "The DFT code and BoltzTraP2 26.3.1", "known_error": "In our only tests with gaps over 1 eV in r²SCAN, on three oxides and TiCoSb, whose gaps reach 2.2 eV, it fell short of all 14 measured coefficients, typically by a third."}, "notes": ["BoltzTraP2 interpolated the bands from 334 k-points that symmetry leaves distinct, and misses further points near the edges by about 2 meV.", "Each mass is that of one parabolic band with as many electrons and the same conductivity or Seebeck coefficient.", "The values without an axis are for grains of all orientations side by side. In so low a symmetry the axes are the conductivity's principal ones, which are found anew at each doping and temperature.", "While one sign of carrier conducts, the coefficient depends on how the relaxation time changes with energy, and not on its length. The second set of values has scattering in proportion to the density of states, which in doped crystals missed measurements by more, nearly always falling short, and sometimes had the wrong sign.", "The highest power factor is sought among the dopings of 10¹⁷ to 10²¹ per cm³ that give the coefficient the carriers' own sign, and leave the Fermi level within 0.5 eV of the gap.", "Doping only moves the Fermi level in the static crystal's bands, which is crude at 10²¹ per cm³. Phonon drag and polarons are left out, and whether the crystal can be so doped or so heated isn't calculated.", "The remaining notes are on the crystal's structure and ground state.", "In our tests on compounds of Rh, Ir, Pd, Pt or Au with oxygen or a halogen, the gap in r²SCAN was typically 30 to 50% narrower than HSE06's, which may itself be too wide."], "structure": {"cell": {"a": 5.835, "b": 7.374, "c": 8.109, "alpha": 105.35, "beta": 94.36, "gamma": 112.66}, "sites": [["Ba", "1a", 0.0008, 0.0003, 0.0003], ["Pd", "1a", 0.2191, 0.9977, 0.4747], ["I", "1a", 0.3011, 0.6928, 0.6898], ["I", "1a", 0.3075, 0.6432, 0.1739], ["I", "1a", 0.6111, 0.3441, 0.848], ["I", "1a", 0.6823, 0.308, 0.3425], ["O", "1a", 0.0326, 0.3955, 0.0943], ["O", "1a", 0.0801, 0.7809, 0.5928], ["O", "1a", 0.111, 0.7894, 0.2356], ["O", "1a", 0.1692, 0.697, 0.8862], ["O", "1a", 0.2919, 0.2109, 0.7066], ["O", "1a", 0.3401, 0.2131, 0.3528], ["O", "1a", 0.424, 0.6436, 0.3865], ["O", "1a", 0.483, 0.3109, 0.0417], ["O", "1a", 0.5765, 0.9396, 0.774], ["O", "1a", 0.6306, 0.6018, 0.8781], ["O", "1a", 0.688, 0.0639, 0.2283], ["O", "1a", 0.8121, 0.3393, 0.5637]], "relaxed_in": "r²SCAN", "starting_structure": "a measured one from the Crystallography Open Database"}, "values": {"net_doping_per_cm3": [1e+18, 1e+19, 1e+20, 1e+21], "seebeck_coefficient_microvolt_per_K": {"300 K": [-663, -465, -272, -108], "600 K": [-733, -535, -337, -138], "900 K": [-750, -552, -353, -147]}, "seebeck_coefficient_with_scattering_by_density_of_states_microvolt_per_K": {"300 K": [-589, -392, -204, -84], "600 K": [-696, -498, -303, -124], "900 K": [-732, -534, -336, -139]}, "seebeck_coefficient_by_axis_microvolt_per_K": {"best conducting": {"300 K": [-667, -469, -277, -115], "600 K": [-740, -541, -343, -144], "900 K": [-755, -556, -357, -151]}, "second": {"300 K": [-645, -447, -253, -79], "600 K": [-708, -510, -312, -112], "900 K": [-730, -531, -332, -127]}, "third": {"300 K": [-666, -468, -274, -91], "600 K": [-720, -522, -324, -121], "900 K": [-739, -541, -342, -136]}}, "conductivity_over_relaxation_time_1e18_per_ohm_m_s": {"300 K": [0.0099, 0.099, 0.95, 7.8], "600 K": [0.0075, 0.075, 0.74, 6.5], "900 K": [0.006, 0.06, 0.59, 5.3]}, "conductivity_over_relaxation_time_by_axis_1e18_per_ohm_m_s": {"best conducting": {"300 K": [0.022, 0.22, 2.1, 18], "600 K": [0.017, 0.17, 1.7, 16], "900 K": [0.014, 0.14, 1.4, 13]}, "second": {"300 K": [0.0061, 0.061, 0.58, 4.0], "600 K": [0.0038, 0.038, 0.37, 2.9], "900 K": [0.0028, 0.027, 0.27, 2.2]}, "third": {"300 K": [0.0019, 0.019, 0.18, 1.5], "600 K": [0.0014, 0.013, 0.13, 1.1], "900 K": [0.001, 0.01, 0.1, 0.85]}}, "fermi_level_above_the_conduction_band_bottom_eV": {"300 K": [-0.13, -0.08, -0.01, 0.08], "600 K": [-0.33, -0.21, -0.09, 0.05], "900 K": [-0.54, -0.37, -0.18, 0.02]}, "conductivity_mass_in_electron_masses": {"300 K": [2.8, 2.9, 3.0, 3.6], "600 K": [3.8, 3.8, 3.8, 4.3], "900 K": [4.7, 4.7, 4.8, 5.4]}, "seebeck_mass_in_electron_masses": {"300 K": [3.7, 3.7, 3.8, 3.9], "600 K": [3.2, 3.2, 3.2, 2.7], "900 K": [2.4, 2.4, 2.4, 2.0]}, "highest_power_factor_over_relaxation_time_1e10_W_per_m_K2_s": {"300 K": 10, "600 K": 14, "900 K": 13}, "doping_at_that_power_factor_per_cm3": {"300 K": 5e+20, "600 K": 6e+20, "900 K": 6e+20}, "seebeck_coefficient_at_that_power_factor_microvolt_per_K": {"300 K": -151, "600 K": -189, "900 K": -197}, "gap_of_these_bands_eV": 3.75}, "ground_state": {"method": "r²SCAN", "program": "dft", "energy_above_hull_meV_per_atom": 0, "magnetic_order": "none"}, "notes_on_the_results": {"notes": ["The bands are r²SCAN's, corrected by a fit to HSE06's own levels at 52 k-points. Near the edges the fit misses a point that is left out of it by about 7 meV, on average.", "The bands have a gap of 3.75 eV, against a gap of 2.29 eV in r²SCAN with spin–orbit coupling.", "Within 0.3 eV of their bottom, the conduction bands have minima at a point near k = (0.11, 0.32, −0.33) (2 valleys, in one spin–orbit branch). Here k is in the reciprocal axes of the conventional cell. Near the valence band's top the fit misses one of HSE06's own levels by 33 meV. Valleys with a barrier of under 15 meV between them count as one. Where the coupling parts the spins, a valley that is named for a point may lie beside it."]}, "run_times": {"this_property": ["r²SCAN+SOC single point with band energies, 7 runs (18 atoms, 36 k-points): from 23 s (bands at 10 k-points) to 77 s (bands at 78 k-points) on 16 vCPUs (AMD EPYC), summing to 7.0 min.", "Gaussian-process model of a hybrid's correction to the bands, 4 runs: 3 to 4 s each on 4 vCPUs (Intel Xeon), summing to 14 s.", "HSE06+SOC single point with band energies, 4 runs (18 atoms, 18 k-points, light settings): from 1.7 min (bands at 9 k-points) to 2.5 min (bands at 12 k-points) on 32 vCPUs (AMD EPYC), summing to 8.6 min.", "BoltzTraP2, band interpolation and Boltzmann transport (18 atoms, 24 bands, 334 irreducible k-points): 6 s on 4 vCPUs (Intel Xeon).", "BoltzTraP2, band interpolation and search for valleys (18 atoms, 24 bands, 334 irreducible k-points): 2 s on 4 vCPUs (Intel Xeon).", "Together these used 6.5 vCPU-hours."]}}